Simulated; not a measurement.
{"formula": "V3IrPt2", "space_group": "P4/mmm", "property": "plasma frequency and Fermi velocity", "method": {"name": "r²SCAN", "program": "The DFT code and BoltzTraP2 26.3.1", "known_error": "In our tests on 28 metals, its plasma frequencies missed the measured ones by 13% in the median and were mostly too high, most of all in the magnets Fe and FeSn, at 1.7 and 2.6 times the measured."}, "notes": ["BoltzTraP2 interpolated the bands from 767 irreducible k-points. The sums over the Fermi surface are at 300 K, without spin–orbit coupling. The plasma frequency is Drude's, unscreened. All electrons are taken to have one mean free path λ, which isn't calculated. Correlations that make electrons heavier are left out.", "These are the figures of the magnetic order that is given, and can change much with that order.", "The remaining notes are on the crystal's structure and ground state.", "r²SCAN can give a metal moments that are too large, or that the real one lacks, and can choose the wrong order."], "values": {"plasma_frequency_eV": 4.38, "rms_fermi_velocity_1e5_m_per_s": 3.99, "resistivity_times_mean_free_path_1e-16_ohm_m2": 11.2, "lowest_plasma_frequency_eV": 3.85, "highest_plasma_frequency_eV": 4.62, "resistivity_times_mean_free_path_along_best_axis_1e-16_ohm_m2": 10.1, "resistivity_times_mean_free_path_along_worst_axis_1e-16_ohm_m2": 14.3}, "structure": {"cell": {"a": 2.718, "c": 11.405}, "sites": [["V", "1a", 0, 0, 0], ["V", "2g", 0, 0, 0.34], ["Ir", "1d", 0.5, 0.5, 0.5], ["Pt", "2h", 0.5, 0.5, 0.1678]], "relaxed_in": "r²SCAN", "starting_structure": "a calculated one from the Alexandria database"}, "ground_state": {"method": "r²SCAN", "program": "dft", "energy_above_hull_meV_per_atom": 41, "magnetic_order": "antiferromagnetic"}, "notes_on_the_results": {"notes": ["The plasma frequency is 4.62 eV in the ab plane and 3.85 along c, with a root mean square of 4.38. On their own k-mesh, these sums have 0.65 states per eV and atom at the Fermi level.", "The resistivity times λ is 10.1 × 10⁻¹⁶ Ω m² in the ab plane and 14.3 along c, with a harmonic mean of 11.2.", "The remaining notes are on the crystal's structure and ground state.", "Another structure of this formula, one from Alexandria in space group Imma, lies 9 meV per atom below the crystal."]}, "run_times": {"this_property": ["r²SCAN single point with band energies, 8 runs (12 atoms, 486 k-points, spin-polarised): from 23 s (bands at 56 k-points) to 90 s (bands at 320 k-points) on 16 vCPUs, summing to 6.7 min.", "BoltzTraP2, band interpolation and Boltzmann transport, 4 runs (12 atoms, 24 bands): from 8 s (56 irreducible k-points) to 13 s (767 irreducible k-points) on 4 vCPUs, summing to 44 s.", "Together these used 1.8 vCPU-hours."]}}